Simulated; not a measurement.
{"formula": "Li6O(PO4)Cl", "space_group": "F-43m", "property": "Raman spectrum", "method": {"name": "harmonic modes at Γ, from force constants, Born charges and Raman tensors by perturbation theory in r²SCAN, with Placzek's formula for a powder's areas at 532 nm and 300 K, off resonance", "program": "The DFT code, with our own scripts for the modes, their symmetries and their areas", "known_error": "In our tests on 40 insulators, half of 110 measured Raman lines were met within 1.4%, and nine in ten within 7%; none of those crystals had an imaginary mode at Γ."}, "notes": ["Strongest means of largest area. Widths aren't calculated, and a narrow line may stand taller.", "Only a few kinds of bond are examined in naming a mode's motion, so it may also stretch others.", "Stability away from Γ wasn't calculated.", "The remaining notes are on the crystal's structure and ground state.", "The gap in r²SCAN is typically 20 to 30% too narrow, by our tests."], "caution": "Some of these results are doubtful; see the notes after them.", "values": {"lines_allowed_by_symmetry": 11, "strongest_line_cm-1": null, "strongest_line_percent_of_area": null, "strongest_line_efficiency_1e-9_per_cm_per_sr": null, "total_efficiency_1e-9_per_cm_per_sr": null, "lines": [{"frequency_cm-1": 66, "symmetry": "T2", "area_percent_of_strongest": null, "kinetic_energy_and_motion": "Cl 65%, Li 31%"}, {"frequency_cm-1": 229, "symmetry": "T2", "area_percent_of_strongest": null, "kinetic_energy_and_motion": "Li 39%, O 29%, P 19%"}, {"frequency_cm-1": 371, "symmetry": "T2", "area_percent_of_strongest": null, "kinetic_energy_and_motion": "O 49%, Li 46%"}, {"frequency_cm-1": 378, "symmetry": "E", "area_percent_of_strongest": null, "kinetic_energy_and_motion": "Li 72%, O 28%"}, {"frequency_cm-1": 505, "symmetry": "T2", "area_percent_of_strongest": null, "kinetic_energy_and_motion": "Li 51%, O 44%"}, {"frequency_cm-1": 513, "symmetry": "E", "area_percent_of_strongest": null, "kinetic_energy_and_motion": "O 72%, Li 28%; bends PO₄ groups"}, {"frequency_cm-1": 530, "symmetry": "T2", "area_percent_of_strongest": null, "kinetic_energy_and_motion": "Li 68%, O 32%"}, {"frequency_cm-1": 618, "symmetry": "A1", "area_percent_of_strongest": null, "kinetic_energy_and_motion": "Li 100%"}, {"frequency_cm-1": 638, "symmetry": "T2", "area_percent_of_strongest": null, "kinetic_energy_and_motion": "O 46%, Li 42%; bends PO₄ groups"}, {"frequency_cm-1": 938, "symmetry": "A1", "area_percent_of_strongest": null, "kinetic_energy_and_motion": "O 100%; stretches P–O symmetrically"}, {"frequency_cm-1": 1040, "symmetry": "T2", "area_percent_of_strongest": null, "kinetic_energy_and_motion": "O 54%, P 45%; stretches P–O antisymmetrically"}], "optical_modes_by_where_symmetry_allows_them": {"Raman": "2A1 + 2E", "Raman and infrared": "7T2", "neither Raman nor infrared": "3T1"}, "mean_electronic_permittivity": 2.59}, "structure": {"cell": {"a": 8.207}, "sites": [["Li", "24f", 0.2334, 0, 0], ["P", "4c", 0.25, 0.25, 0.25], ["O", "4a", 0, 0, 0], ["O", "16e", 0.3586, 0.3586, 0.3586], ["Cl", "4d", 0.75, 0.75, 0.75]], "relaxed_in": "r²SCAN", "starting_structure": "a calculated one from the Materials Project"}, "ground_state": {"method": "r²SCAN", "program": "dft", "energy_above_hull_meV_per_atom": 5, "magnetic_order": "none"}, "notes_on_the_results": {"notes": ["By the unsettled areas, the line of largest area, at 938 cm⁻¹ and of symmetry A1, has an efficiency of 33.4 × 10⁻⁹ per cm and steradian, and 45% of the area of all the transverse lines. Together, they have 73.8 × 10⁻⁹ per cm and steradian.", "No strongest line or area counts as a value, since the structure is unstable as calculated.", "In the vibration at 938 cm⁻¹, with the largest move of an atom taken as 0.1 Å, the first-order changes of length include +0.10 Å for P–O (1.54 Å long) and −0.04 to 0.00 Å for Li–O (1.92 to 1.94 Å long, and changing most at 1.94).", "For the three strongest lines by the unsettled areas, the sites with at least 15% of the kinetic energy are: O2 (100%) in the A1 line at 938 cm⁻¹; Cl (65%) and Li (31%) in the T2 line at 66 cm⁻¹; Li (100%) in the A1 line at 618 cm⁻¹. An element's sites are numbered in the structure's order.", "An imaginary frequency means that in r²SCAN the crystal would distort along that vibration. Moving the atoms along the vibration at 99i cm⁻¹ would lower the space group to I-4, R3 or Cm, or further, depending on how its components are combined.", "Polar modes are given at their transverse frequencies, with only the Raman area that is scattered within about 15 cm⁻¹ of those. Their longitudinal and oblique waves scatter at other frequencies, up to 1094 cm⁻¹, and are left out of the lines, the total and the shares.", "An imaginary mode, T1 at 99i cm⁻¹, isn't Raman-active, and so isn't among the lines."]}, "run_times": {"this_property": ["r²SCAN DFPT Γ-point phonons, permittivity and Born charges with their ground state (13 atoms, 4×4×4 k-mesh, further k-points of its own for the field's response): 55 s on 4 vCPUs (Intel Xeon).", "r²SCAN DFPT Raman tensors and χ⁽²⁾ with their ground state (13 atoms, 3×3×3 k-mesh, 4×4×4 k-mesh for the density and further k-points of its own for the field's response): 13 s on 16 vCPUs (Intel Xeon).", "Together these used 7.1 vCPU-minutes."]}}